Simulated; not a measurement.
{"formula": "Li2BaGeTeS3", "space_group": "Cm", "property": "electric field gradients and quadrupole couplings", "method": {"name": "r²SCAN+rVV10", "program": "dft", "known_error": "In our tests on 74 crystals, 83 quadrupole couplings of various elements lay typically 10% from the measured ones, and within 25% four times in five, though small ones can be far off."}, "notes": ["The gradients are for atoms at rest. Vzz is the tensor's principal value of largest size. A coupling is the size of eQVzz/h, for the isotope's tabulated quadrupole moment Q (Stone, IAEA, INDC(NDS)-0833, 2021). A site's number counts its element's sites in the structure's order.", "Spin–orbit coupling is left out, which can move the gradients at and beside Te. In our tests it moved some heavy elements' by next to nothing, and Bi's in Bi₂Se₃ by over half.", "The remaining notes are on the crystal's structure and ground state.", "The gap in r²SCAN+rVV10 is typically 20 to 30% too narrow, by our tests."], "caution": "Some of these results are doubtful; see the notes after them.", "structure": {"cell": {"a": 8.335, "b": 9.356, "c": 6.422, "beta": 128.53}, "sites": [["Li", "4b", 0, 0.2282, 0], ["Ba", "2a", 0.4902, 0, 0.5277], ["Ge", "2a", 0.9379, 0, 0.46], ["Te", "2a", 0.3093, 0, 0.8905], ["S", "2a", 0.9265, 0, 0.105], ["S", "4b", 0.2931, 0.3063, 0.4779]], "relaxed_in": "r²SCAN+rVV10", "starting_structure": "a calculated one from the Open Quantum Materials Database"}, "values": {"sites": {"Li": {"Vzz_1e21_V_per_m2": 0.145, "asymmetry": 0.21, "Vzz_axis": "at 74° to its shortest bond (to S)", "isotope": "7Li", "quadrupole_coupling_size_MHz": 0.14, "highest_NQR_line_MHz": 0.07}, "Ba": {"Vzz_1e21_V_per_m2": -2.28, "asymmetry": 0.92, "isotope": "137Ba", "quadrupole_coupling_size_MHz": 13.0, "highest_NQR_line_MHz": 7.38}, "Ge": {"Vzz_1e21_V_per_m2": 1.72, "asymmetry": 0.59, "isotope": "73Ge", "quadrupole_coupling_size_MHz": 8.16, "highest_NQR_line_MHz": 1.32}, "Te": {"Vzz_1e21_V_per_m2": 49.1, "asymmetry": 0.03}, "S1": {"Vzz_1e21_V_per_m2": 14.3, "asymmetry": 0.04, "isotope": "33S", "quadrupole_coupling_size_MHz": 24.0, "highest_NQR_line_MHz": 12.0}, "S2": {"Vzz_1e21_V_per_m2": 14.0, "asymmetry": 0.1, "isotope": "33S", "quadrupole_coupling_size_MHz": 23.6, "highest_NQR_line_MHz": 11.8}}}, "ground_state": {"method": "r²SCAN+rVV10", "program": "dft", "energy_above_hull_meV_per_atom": 31, "magnetic_order": "none"}, "notes_on_the_results": {"notes": ["Where the asymmetry is near 1, Vzz's sign and axis say little."]}, "run_times": {"this_property": ["r²SCAN+rVV10 single point with electric field gradients (8 atoms, 192 k-points): 35 s on 4 vCPUs (Intel Xeon)."]}}